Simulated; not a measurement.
{"material": "amorphous SiO₂/largely crystalline HfO₂ with an oxide layer of 50% Dy and 50% Li", "family": "dipole layers between amorphous silica and largely crystalline hafnia", "design": {"dopant": "Li", "codopant": "Dy", "share": 50}, "added_cations_1e14_per_cm2": {"Dy": 3.63, "Li": 3.63}, "method": "Learned potentials made this structure. NEP89 quenched the two films, and PET-MAD relaxed them, and then, with every mass set to 25 u, melted the middle of the stack at 5000 K, held it at 3200 K for 4.5 ps, cooled it to 1400 K in 9 ps and then to 100 K, and relaxed it. r²SCAN in our DFT code at 500 eV (PAW, Γ point, dipole correction) then relaxed it for up to 12 steps, towards 0.12 eV/Å. Atoms tagged 0 stayed where the potentials put them, and those tagged 2 moved as one body. The undoped stacks' and crystalline oxides' values were calculated beforehand in our DFT code, with the same PAW files. A threshold shift is the vacuum step of a blank, which is the same stack with a layer of HfO₂, less this stack's. The learned potential is poor for open 4f shells, so it melted Y in place of Dy, and only the DFT relaxation tells the two apart. There Dy is trivalent, with its 4f electrons held in the core, so their levels are left out of the gap.", "check_against_measurements": "This method missed its check: for six elements, differences between mean shifts were 0.32 V off, where 0.25 was allowed and predicting no change gives 0.44. That supports a large change's direction, and not its size. The other quantities are unchecked. Measured with Dy alone, in other stacks: about −0.25 V from a 1 nm cap, of which an unknown share reached the interface (Van Elshocht et al., Journal of Vacuum Science and Technology B 27, 209, 2009). No measured shift was compared for Li.", "limits": "There is no silicon channel, gate metal or fixed charge, and the layer was put at the interface by hand. The potentials have no explicit long-range electrostatics. PET-MAD's energies favour large dipoles more than r²SCAN's do, so it probably exaggerates differences between layers. The slab's free faces can set its gap. The melt's height is fixed by an assumed volume for each oxide, which the added thickness mostly repeats.", "note": "This is one small glass. Its step scatters from glass to glass by 0.6 to 1.2 V, depending on the layer, so only the mean of many is a prediction. A state's shares are as our DFT code divides it among the atoms, and another division would give other shares.", "caution": "Some of these results are doubtful; see the notes after them.", "zero_of_the_shifts": "The blank only adds HfO₂ to HfO₂, which should shift nothing, yet its vacuum step lies 0.26 ± 0.05 V from that of the stack with no layer, for an unknown cause. So the zero of these shifts is unsure by about that much, and those from the blank were mostly more negative than the measured ones.", "threshold_shift_of_all_cells_V": {"mean": -0.614, "standard_error": 0.071, "cells": 128, "mean_from_the_stack_with_no_layer": -0.349}, "r2SCAN": {"vacuum_step_hafnia_less_silica_eV": -0.798, "slab_gap_eV": 4.12, "highest_filled_state_shares": {"Si": 0.05, "O": 0.93, "Hf": 0.0, "Li": 0.02, "Dy": 0.0}, "lowest_empty_state_shares": {"Si": 0.02, "O": 0.51, "Hf": 0.35, "Li": 0.04, "Dy": 0.09}, "threshold_shift_V": -1.119, "largest_force_left_eV_per_angstrom": 0.117, "dopants": {"Dy": {"effective_coordination_number": 5.35, "oxygen_bond_angstrom": 2.286, "share_of_its_oxygens_on_Si": 0.5, "share_of_its_oxygens_on_Hf": 0.56}, "Li": {"effective_coordination_number": 2.74, "oxygen_bond_angstrom": 1.867, "share_of_its_oxygens_on_Si": 0.75, "share_of_its_oxygens_on_Hf": 0.42}}, "Si_O_Si_bridges": 42, "oxygens_on_one_Si": 12, "O_O_bonds": 0}, "structure_from_the_learned_potentials": {"cell_angstrom": [10.5, 10.5, 28.0], "elements": "Si Si O O Si O Si O O O O O Si O O O Si O O O O Si O O Si O O O O O Si O O O O O O Si O O Si O O O Si O O O O O O Si O Si O O O Si O Si Si O Si Si Si Si Si O Si O Si O O O O Hf O Hf O O Hf O O Hf Hf Hf O Hf Hf O Hf O O O O O O O O Hf Hf O O O Hf Hf O Hf O O O O O Hf O O Hf Hf O O O Hf O O O O O Hf O O O Hf Hf O O O O Hf Hf Hf O O O O O O O O O Li Li Dy O Li Li Dy O Dy O Dy", "tags": "1110110010101001010011110011100110001110111001110010000001111010000001102221222211111211211112222121222122122211211222111121112111222122112121211111111111111111", "positions_angstrom": [[7.56, 1.45, 11.444], [9.478, 3.801, 11.32], [9.691, 7.784, 9.757], [8.092, 8.083, 7.629], [0.048, 2.274, 8.843], [8.229, 0.08, 12.01], [3.524, 4.917, 7.654], [3.116, 3.634, 6.71], [3.164, 0.331, 10.571], [4.098, 6.416, 5.163], [4.218, 5.215, 11.944], [0.769, 2.7, 5.734], [1.87, 0.017, 11.505], [2.774, 8.664, 6.133], [2.64, 6.227, 7.296], [8.527, 2.653, 12.006], [5.498, 5.743, 5.795], [10.346, 3.367, 10.073], [1.29, 6.825, 5.207], [4.812, 10.078, 5.727], [5.404, 9.53, 10.03], [4.486, 5.402, 10.361], [0.076, 3.893, 12.573], [5.405, 0.157, 14.38], [6.309, 0.128, 5.921], [5.06, 5.32, 7.302], [5.154, 8.19, 12.271], [4.459, 7.003, 10.003], [3.517, 4.664, 9.272], [6.863, 2.955, 7.364], [2.055, 2.389, 6.69], [5.07, 1.588, 9.108], [9.237, 8.188, 12.262], [10.346, 6.828, 7.548], [1.585, 2.335, 8.248], [8.13, 5.674, 8.642], [1.13, 1.455, 11.744], [8.92, 9.548, 13.093], [6.163, 1.664, 12.297], [6.619, 6.899, 5.739], [1.134, 2.585, 12.913], [10.112, 0.821, 9.171], [6.96, 7.24, 10.5], [3.594, 10.123, 8.162], [2.75, 7.057, 5.902], [0.795, 6.723, 11.776], [6.026, 4.816, 10.116], [7.379, 1.64, 14.789], [6.418, 1.572, 5.162], [9.166, 7.465, 5.307], [0.562, 2.014, 14.31], [3.431, 10.082, 6.556], [10.021, 4.987, 5.796], [7.791, 7.989, 6.022], [2.642, 0.963, 6.192], [6.151, 4.342, 5.188], [6.517, 0.387, 7.506], [5.512, 8.038, 10.704], [0.856, 9.334, 10.93], [4.341, 0.167, 9.468], [5.933, 1.66, 13.969], [9.66, 3.036, 7.717], [7.376, 5.69, 10.117], [9.029, 7.041, 8.468], [10.364, 6.546, 5.937], [6.956, 3.012, 5.731], [6.589, 1.735, 8.392], [8.534, 3.008, 5.335], [9.867, 3.431, 6.142], [8.527, 5.103, 11.13], [10.462, 7.932, 11.211], [7.341, 9.453, 5.468], [5.92, 7.424, 22.832], [8.312, 9.173, 20.825], [3.112, 0.423, 22.78], [5.612, 7.224, 17.394], [5.591, 2.174, 21.021], [9.729, 0.42, 21.31], [5.919, 0.424, 22.832], [3.062, 9.174, 20.823], [0.419, 7.728, 17.356], [9.528, 6.057, 17.04], [7.47, 8.381, 16.738], [5.036, 2.237, 18.581], [0.428, 4.335, 17.329], [7.063, 9.173, 22.41], [9.824, 9.311, 17.359], [8.595, 2.121, 18.509], [4.478, 7.423, 21.306], [1.355, 6.024, 18.175], [3.546, 10.175, 17.348], [4.24, 1.63, 16.883], [7.031, 7.492, 18.981], [5.591, 5.673, 21.02], [3.062, 2.174, 20.823], [0.67, 0.42, 22.836], [3.062, 5.676, 20.823], [6.1, 6.867, 14.985], [8.36, 3.924, 22.784], [8.289, 5.916, 18.719], [1.815, 5.67, 22.41], [5.919, 3.924, 22.834], [0.34, 9.172, 21.022], [4.16, 5.935, 16.814], [7.065, 5.672, 22.411], [1.815, 2.171, 22.41], [0.757, 4.442, 15.384], [7.064, 2.172, 22.411], [0.67, 3.921, 22.838], [3.11, 3.923, 22.778], [7.062, 5.724, 17.091], [4.37, 7.163, 19.054], [8.312, 2.174, 20.826], [7.988, 6.716, 15.492], [2.512, 7.509, 14.144], [3.112, 7.424, 22.782], [9.727, 7.421, 21.311], [4.479, 3.924, 21.306], [4.394, 0.385, 19.13], [9.572, 2.757, 16.845], [9.487, 4.037, 19.072], [3.258, 5.516, 18.505], [0.34, 5.671, 21.024], [0.264, 7.732, 15.334], [10.356, 9.994, 13.676], [9.624, 7.477, 19.161], [0.339, 2.172, 21.025], [6.835, 10.095, 15.764], [4.372, 3.967, 19.206], [2.387, 0.142, 15.716], [0.671, 7.421, 22.835], [1.816, 9.17, 22.409], [9.728, 3.921, 21.311], [8.89, 5.388, 14.338], [8.361, 7.424, 22.785], [8.361, 0.422, 22.783], [7.419, 0.393, 17.572], [8.314, 9.239, 18.593], [4.479, 0.425, 21.307], [1.526, 9.289, 14.494], [5.59, 9.174, 21.02], [9.411, 0.441, 19.265], [8.312, 5.675, 20.825], [6.833, 2.917, 18.373], [4.864, 2.794, 14.314], [5.06, 9.142, 16.662], [2.09, 8.86, 17.823], [7.448, 1.669, 9.82], [2.256, 3.619, 17.468], [4.225, 3.435, 12.624], [1.705, 9.225, 19.606], [2.758, 2.573, 15.442], [2.531, 3.245, 13.268], [4.497, 9.862, 12.895], [10.353, 9.647, 9.187], [4.432, 6.678, 13.632], [7.952, 9.142, 14.336], [0.604, 6.038, 13.856], [2.539, 10.006, 12.889], [9.223, 3.128, 14.7]]}, "structure_after_r2SCAN": {"cell_angstrom": [10.5, 10.5, 28.0], "elements": "Si Si O O Si O Si O O O O O Si O O O Si O O O O Si O O Si O O O O O Si O O O O O O Si O O Si O O O Si O O O O O O Si O Si O O O Si O Si Si O Si Si Si Si Si O Si O Si O O O O Hf O Hf O O Hf O O Hf Hf Hf O Hf Hf O Hf O O O O O O O O Hf Hf O O O Hf Hf O Hf O O O O O Hf O O Hf Hf O O O Hf O O O O O Hf O O O Hf Hf O O O O Hf Hf Hf O O O O O O O O O Li Li Dy O Li Li Dy O Dy O Dy", "tags": "1110110010101001010011110011100110001110111001110010000001111010000001102221222211111211211112222121222122122211211222111121112111222122112121211111111111111111", "positions_angstrom": [[7.611, 1.408, 11.352], [9.482, 3.787, 11.255], [9.67, 7.826, 9.73], [8.092, 8.083, 7.629], [0.053, 2.273, 8.83], [8.232, -0.013, 11.834], [3.524, 4.917, 7.654], [3.116, 3.634, 6.71], [3.232, 0.316, 10.587], [4.098, 6.416, 5.163], [4.197, 5.281, 11.908], [0.769, 2.7, 5.734], [1.873, 0.031, 11.429], [2.774, 8.664, 6.133], [2.64, 6.227, 7.296], [8.602, 2.583, 11.944], [5.498, 5.743, 5.795], [10.368, 3.401, 10.015], [1.29, 6.825, 5.207], [4.812, 10.078, 5.727], [5.448, 9.521, 9.991], [4.467, 5.433, 10.329], [0.091, 3.911, 12.477], [5.375, 0.192, 14.184], [6.309, 0.128, 5.921], [5.06, 5.32, 7.302], [5.053, 8.18, 12.224], [4.474, 7.017, 9.913], [3.496, 4.662, 9.266], [6.863, 2.955, 7.364], [2.055, 2.389, 6.69], [5.087, 1.588, 9.114], [9.437, 8.133, 12.257], [10.346, 6.828, 7.548], [1.585, 2.335, 8.248], [8.13, 5.674, 8.642], [1.119, 1.464, 11.604], [8.937, 9.522, 12.964], [6.206, 1.671, 12.148], [6.619, 6.899, 5.739], [1.164, 2.603, 12.766], [10.103, 0.829, 9.167], [6.953, 7.231, 10.527], [3.594, 10.123, 8.162], [2.75, 7.057, 5.902], [0.897, 6.654, 11.548], [5.999, 4.819, 10.092], [7.388, 1.619, 14.611], [6.418, 1.572, 5.162], [9.166, 7.465, 5.307], [0.614, 2.05, 14.174], [3.431, 10.082, 6.556], [10.021, 4.987, 5.796], [7.791, 7.989, 6.022], [2.642, 0.963, 6.192], [6.151, 4.342, 5.188], [6.517, 0.387, 7.506], [5.494, 8.032, 10.686], [0.914, 9.331, 10.806], [4.377, 0.155, 9.455], [5.94, 1.683, 13.803], [9.66, 3.036, 7.717], [7.351, 5.687, 10.107], [9.029, 7.041, 8.468], [10.364, 6.546, 5.937], [6.956, 3.012, 5.731], [6.589, 1.735, 8.392], [8.534, 3.008, 5.335], [9.867, 3.431, 6.142], [8.491, 5.056, 11.104], [10.578, 7.914, 11.1], [7.341, 9.453, 5.468], [5.859, 7.474, 22.558], [8.251, 9.222, 20.55], [3.052, 0.473, 22.505], [5.615, 7.26, 17.122], [5.53, 2.223, 20.747], [9.668, 0.469, 21.036], [5.858, 0.474, 22.558], [3.002, 9.224, 20.548], [0.351, 7.725, 17.128], [9.482, 6.067, 16.791], [7.478, 8.433, 16.542], [5.013, 2.289, 18.344], [0.404, 4.36, 17.092], [7.003, 9.222, 22.135], [9.839, 9.367, 17.135], [8.555, 2.164, 18.256], [4.417, 7.473, 21.031], [1.323, 6.042, 17.934], [3.538, 10.2, 17.137], [4.268, 1.641, 16.652], [6.991, 7.51, 18.738], [5.53, 5.722, 20.746], [3.001, 2.224, 20.549], [0.61, 0.47, 22.561], [3.001, 5.726, 20.549], [6.094, 7.003, 14.824], [8.3, 3.974, 22.51], [8.232, 5.933, 18.453], [1.755, 5.72, 22.136], [5.859, 3.974, 22.56], [0.28, 9.222, 20.748], [4.104, 6.009, 16.482], [7.004, 5.722, 22.136], [1.754, 2.221, 22.136], [0.717, 4.515, 15.156], [7.004, 2.222, 22.136], [0.609, 3.971, 22.564], [3.05, 3.973, 22.504], [7.03, 5.761, 16.826], [4.327, 7.206, 18.762], [8.251, 2.224, 20.552], [8.014, 6.804, 15.239], [2.395, 7.587, 14.105], [3.051, 7.473, 22.507], [9.667, 7.471, 21.036], [4.418, 3.974, 21.032], [4.347, 0.427, 18.884], [9.561, 2.781, 16.612], [9.451, 4.079, 18.819], [3.24, 5.573, 18.204], [0.279, 5.721, 20.749], [0.044, 7.767, 15.106], [10.28, 10.122, 13.592], [9.584, 7.504, 18.889], [0.278, 2.221, 20.751], [6.809, 10.115, 15.556], [4.346, 4.034, 18.919], [2.36, 0.249, 15.561], [0.611, 7.471, 22.561], [1.756, 9.22, 22.135], [9.667, 3.97, 21.037], [8.822, 5.393, 14.117], [8.3, 7.473, 22.511], [8.3, 0.472, 22.509], [7.378, 0.436, 17.349], [8.304, 9.282, 18.345], [4.418, 0.474, 21.033], [1.415, 9.364, 14.444], [5.529, 9.224, 20.745], [9.383, 0.493, 19.001], [8.251, 5.725, 20.551], [6.801, 2.979, 18.117], [4.912, 2.846, 14.15], [5.051, 9.186, 16.426], [2.054, 8.855, 17.501], [7.508, 1.683, 9.749], [2.23, 3.638, 17.216], [4.265, 3.483, 12.492], [1.642, 9.257, 19.315], [2.765, 2.56, 15.254], [2.581, 3.227, 13.076], [4.392, 9.865, 12.789], [10.299, 9.652, 9.131], [4.325, 6.692, 13.647], [7.912, 9.074, 14.135], [0.51, 6.109, 13.666], [2.451, 10.027, 12.848], [9.227, 3.144, 14.496]]}, "notes_on_the_results": {"known_limit": "Where our DFT code holds a lanthanide's 4f shell in the core, it uses pslibrary's PAW files with an added f projector. That projector was set by agreement with VASP, so a repeat in VASP isn't wholly independent. "}, "run_times": ["melt and quench of 2 cells with the learned potential PET-MAD, 64 runs (160 atoms): 2,082 to 7,195 s each on 4 vCPUs (AMD EPYC, Intel Xeon).", "r²SCAN relaxation in our DFT code, 128 runs (160 atoms): 103 to 866 s each on 16 vCPUs (AMD EPYC, Intel Xeon).", "HSE06 single point in our DFT code, 4 runs (160 atoms): 633 to 886 s each on 16 vCPUs (AMD EPYC, Intel Xeon)."]}